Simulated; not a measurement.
{"material": "amorphous Y₀.₉Al₀.₁O₁.₂₉N₀.₁₄ on 4H-SiC", "family": "amorphous insulators on GaN and silicon carbide", "design": {"channel": "4H-SiC", "host": "Y", "guest": "Al", "share": 0.1, "nitrogen": 0.1}, "what": "one cell of amorphous Y₀.₉Al₀.₁O₁.₂₉N₀.₁₄", "formula": "Al4Y38N6O54", "method": "Quenched from the melt with the learned potential PET-MAD, which also gave the vibrations, and relaxed with its cell in r²SCAN (our DFT code). The gap with vibrations is from one snapshot, so its difference from the gap at rest is noisy. A gap is at Γ. It passes over one filled level for every 20 anions, and up to as many empty ones that are spread over fewer than ten atoms. The optical permittivity is from r²SCAN in VASP.", "check_against_measurements": {"summary": "Barriers for holes were compared with 18 photoemission values from three groups, mostly of simple oxides on GaN. A change of insulator within one group's values was 0.63 eV off, against 1.03 eV for predicting no change, but among the metal oxides alone it was hardly better than predicting no change. Barriers for electrons failed the same check (1.6 eV off, no better than no change), and oxynitrides, the interface's own dipole and the other properties are unchecked.", "properties": {"barrier for holes": {"bar": "missed, with an error in a change of 0.63 eV, where 0.5 was allowed and predicting no change gives 1.03", "least_change_taken_as_resolved": "0.65 eV"}}, "failed": {"barrier for electrons": "an error in a change of 1.63 eV, against a bar of 0.50 and 1.60 for predicting no change"}}, "known_limit": "Against 12 measured cases on GaN and SiC, ten of this method's conduction edges were within about 0.8 eV, as often high as low. MgO's was about 3 eV too low, and that of an oxide of Al and Ti 1.5 eV too high. So a change in the barrier for electrons between insulators was no better than predicting none.", "caveats": ["By our own rule, a cell is partly crystallised if its cations' strongest Bragg peak is over half a perfect crystal's. Glassy ones have 0.15 to 0.4 of it, and some lie between.", "The hybrid's gaps of these glasses can miss those of real films by about 2 eV either way. Silica's is 9.9 eV against a measured 8.9 (Afanas'ev and Stesmans, 2000), and MgO's barriers on GaN are 2.3 eV for holes and 0.1 for electrons, against a measured 1.2 and 2.8 (Supardan and colleagues, 2019)."], "quench_ps": 13.8, "partly_crystallised": true, "density_g_cm3": 4.803, "optical_permittivity_zz": 3.959, "gap_ev": {"r2scan": 3.009, "hse06": 3.77, "dielectric_dependent_pbe0": 4.512, "dielectric_dependent_pbe0_with_vibrations": 4.405}, "cations": {"Al": {"anions_around": 4.0, "median_bond_angstrom": 1.785}, "Y": {"anions_around": 6.053, "median_bond_angstrom": 2.291}}, "largest_force_left_ev_angstrom": 0.022, "structure_from_learned_potential": {"lattice_angstrom": [[11.541, 0.0, 0.0], [0.0, 11.541, 0.0], [0.0, 0.0, 11.541]], "sites_fractional": [["O", 0.6272, 0.934, 0.3627], ["Y", 0.4759, 0.3596, 0.4285], ["Y", 0.2696, 0.0184, 0.5733], ["O", 0.2853, 0.646, 0.7605], ["Y", 0.194, 0.4819, 0.7612], ["O", 0.3332, 0.3709, 0.8286], ["O", 0.3883, 0.2366, 0.3218], ["Y", 0.4359, 0.8671, 0.048], ["O", 0.8708, 0.03, 0.37], ["O", 0.1144, 0.9185, 0.5457], ["Y", 0.0354, 0.1348, 0.398], ["O", 0.7826, 0.7661, 0.8788], ["O", 0.8473, 0.6382, 0.6822], ["O", 0.0063, 0.7247, 0.0475], ["Y", 0.9353, 0.4004, 0.9729], ["Y", 0.21, 0.5587, 0.4214], ["O", 0.0381, 0.6922, 0.4417], ["N", 0.5673, 0.5667, 0.8478], ["Y", 0.7829, 0.1295, 0.2317], ["O", 0.3343, 0.8792, 0.6981], ["O", 0.618, 0.8006, 0.0819], ["Y", 0.7417, 0.1943, 0.8903], ["O", 0.3357, 0.3831, 0.5648], ["Y", 0.2021, 0.085, 0.1488], ["N", 0.5982, 0.9389, 0.6155], ["O", 0.1442, 0.0499, 0.758], ["O", 0.3509, 0.0339, 0.9079], ["O", 0.0545, 0.4573, 0.3754], ["O", 0.1213, 0.246, 0.2474], ["O", 0.3228, 0.5161, 0.088], ["Y", 0.7174, 0.9222, 0.9577], ["Y", 0.6851, 0.6329, 0.994], ["Y", 0.967, 0.617, 0.2578], ["N", 0.1048, 0.9686, 0.2823], ["O", 0.7735, 0.6154, 0.1868], ["O", 0.0599, 0.8104, 0.7738], ["O", 0.8092, 0.9679, 0.1219], ["Y", 0.7042, 0.5106, 0.7242], ["O", 0.8225, 0.537, 0.4043], ["Y", 0.9718, 0.8672, 0.4294], ["Y", 0.487, 0.9942, 0.7669], ["O", 0.6071, 0.1475, 0.1593], ["O", 0.1905, 0.1725, 0.4947], ["O", 0.6023, 0.6831, 0.3417], ["O", 0.5937, 0.687, 0.6223], ["Y", 0.9715, 0.9938, 0.7064], ["Al", 0.9645, 0.2791, 0.6811], ["O", 0.8548, 0.8962, 0.5814], ["Y", 0.4558, 0.4497, 0.956], ["Y", 0.2964, 0.3471, 0.1902], ["Y", 0.4617, 0.7013, 0.7616], ["O", 0.1668, 0.6611, 0.2456], ["Y", 0.639, 0.3479, 0.1499], ["Y", 0.7282, 0.8045, 0.6897], ["N", 0.1219, 0.305, 0.7038], ["Y", 0.1879, 0.7487, 0.6291], ["O", 0.5727, 0.523, 0.0983], ["O", 0.8751, 0.3877, 0.6104], ["Y", 0.951, 0.5535, 0.5454], ["Y", 0.7138, 0.8185, 0.2406], ["O", 0.001, 0.4499, 0.1477], ["N", 0.6516, 0.1921, 0.4038], ["O", 0.7995, 0.2742, 0.063], ["O", 0.3945, 0.7777, 0.2111], ["Y", 0.4527, 0.6033, 0.2214], ["Y", 0.2022, 0.9065, 0.8726], ["O", 0.8236, 0.0181, 0.8275], ["O", 0.5977, 0.0581, 0.9196], ["Al", 0.7042, 0.5712, 0.3166], ["O", 0.6089, 0.3924, 0.5891], ["Y", 0.4763, 0.3199, 0.713], ["Y", 0.9887, 0.8956, 0.1313], ["Y", 0.727, 0.0368, 0.5045], ["Al", 0.0153, 0.3565, 0.267], ["Y", 0.1809, 0.6354, 0.053], ["Y", 0.2541, 0.8343, 0.3228], ["O", 0.1313, 0.564, 0.6034], ["O", 0.3512, 0.1713, 0.6783], ["O", 0.5381, 0.8411, 0.8636], ["Y", 0.4957, 0.0816, 0.312], ["Y", 0.949, 0.6773, 0.8603], ["O", 0.902, 0.2784, 0.8244], ["O", 0.8974, 0.2718, 0.3211], ["Y", 0.5147, 0.8193, 0.4817], ["O", 0.2864, 0.7759, 0.9846], ["N", 0.5736, 0.294, 0.876], ["O", 0.4627, 0.3244, 0.1057], ["O", 0.9314, 0.1516, 0.5923], ["Al", 0.2353, 0.2722, 0.5974], ["O", 0.1079, 0.9935, 0.0171], ["O", 0.2608, 0.2288, 0.0344], ["O", 0.8193, 0.5248, 0.9053], ["O", 0.3076, 0.7206, 0.4719], ["Y", 0.7609, 0.3436, 0.4579], ["O", 0.898, 0.7941, 0.2717], ["O", 0.0763, 0.5288, 0.9055], ["Y", 0.467, 0.1573, 0.018], ["Y", 0.2283, 0.1944, 0.8445], ["O", 0.3608, 0.4796, 0.3298], ["O", 0.3782, 0.9551, 0.4247], ["O", 0.3872, 0.0246, 0.1527], ["O", 0.6276, 0.4379, 0.3228]]}, "structure_after_r2scan": {"lattice_angstrom": [[11.261, 0.195, 0.211], [0.195, 11.82, -0.185], [0.211, -0.185, 11.529]], "sites_fractional": [["O", 0.626, 0.9417, 0.3753], ["Y", 0.4637, 0.3739, 0.4263], ["Y", 0.2609, 0.0112, 0.5888], ["O", 0.2957, 0.6338, 0.733], ["Y", 0.2179, 0.4718, 0.74], ["O", 0.3529, 0.3553, 0.8208], ["O", 0.3943, 0.2518, 0.301], ["Y", 0.4313, 0.8655, 0.038], ["O", 0.8673, 0.0345, 0.3728], ["O", 0.108, 0.9194, 0.5418], ["Y", 0.0305, 0.1339, 0.4084], ["O", 0.7968, 0.7708, 0.8934], ["O", 0.8488, 0.635, 0.6909], ["O", 0.0583, 0.7676, 0.9968], ["Y", 0.9574, 0.4055, 0.9649], ["Y", 0.1913, 0.5789, 0.3949], ["O", 0.0185, 0.6864, 0.4387], ["N", 0.5754, 0.5835, 0.8598], ["Y", 0.7946, 0.1225, 0.2181], ["O", 0.3498, 0.8682, 0.6815], ["O", 0.6116, 0.8068, 0.0879], ["Y", 0.7504, 0.1968, 0.8859], ["O", 0.3397, 0.366, 0.5746], ["Y", 0.1898, 0.0897, 0.152], ["N", 0.6006, 0.947, 0.6276], ["O", 0.1484, 0.042, 0.7645], ["O", 0.346, 0.0179, 0.9307], ["O", 0.0447, 0.4552, 0.3717], ["O", 0.1125, 0.243, 0.2514], ["O", 0.3338, 0.5105, 0.0758], ["Y", 0.7175, 0.9287, 0.9582], ["Y", 0.6914, 0.6382, 0.001], ["Y", 0.9481, 0.6049, 0.2652], ["N", 0.1034, 0.9684, 0.2809], ["O", 0.7609, 0.6236, 0.2], ["O", 0.0609, 0.8125, 0.7576], ["O", 0.8081, 0.9606, 0.1228], ["Y", 0.7086, 0.4883, 0.7438], ["O", 0.8084, 0.5405, 0.4145], ["Y", 0.9687, 0.8647, 0.4249], ["Y", 0.4839, 0.9968, 0.7743], ["O", 0.6084, 0.1483, 0.1943], ["O", 0.1983, 0.1624, 0.4947], ["O", 0.5811, 0.6889, 0.345], ["O", 0.5826, 0.709, 0.626], ["Y", 0.9725, 0.987, 0.7007], ["Al", 0.9682, 0.2764, 0.6835], ["O", 0.8509, 0.8948, 0.5819], ["Y", 0.4789, 0.4394, 0.9377], ["Y", 0.2968, 0.355, 0.1779], ["Y", 0.4563, 0.7077, 0.7781], ["O", 0.1362, 0.6409, 0.2204], ["Y", 0.6432, 0.3479, 0.1539], ["Y", 0.7246, 0.8004, 0.6991], ["N", 0.1273, 0.2999, 0.7086], ["Y", 0.1946, 0.7426, 0.6211], ["O", 0.5821, 0.5147, 0.0972], ["O", 0.8746, 0.3826, 0.6147], ["Y", 0.9471, 0.5475, 0.5476], ["Y", 0.7065, 0.8201, 0.2463], ["O", 0.9729, 0.4343, 0.1515], ["N", 0.6051, 0.2055, 0.4736], ["O", 0.7944, 0.254, 0.066], ["O", 0.3517, 0.7571, 0.17], ["Y", 0.4484, 0.605, 0.2118], ["Y", 0.1801, 0.8998, 0.8856], ["O", 0.8227, 0.0184, 0.8271], ["O", 0.5922, 0.0784, 0.9285], ["Al", 0.6888, 0.5752, 0.3292], ["O", 0.6015, 0.4245, 0.5875], ["Y", 0.5038, 0.294, 0.6813], ["Y", 0.9931, 0.8885, 0.1317], ["Y", 0.7214, 0.0402, 0.5179], ["Al", 1.0, 0.3508, 0.2712], ["Y", 0.2046, 0.6453, 0.0397], ["Y", 0.2722, 0.866, 0.3142], ["O", 0.1339, 0.5629, 0.5911], ["O", 0.3539, 0.1555, 0.6845], ["O", 0.5567, 0.8528, 0.8624], ["Y", 0.4915, 0.094, 0.3473], ["Y", 0.9614, 0.6763, 0.8493], ["O", 0.9134, 0.2776, 0.8302], ["O", 0.8819, 0.2688, 0.3284], ["Y", 0.5087, 0.8283, 0.5044], ["O", 0.3143, 0.7684, 0.9364], ["N", 0.6247, 0.3283, 0.823], ["O", 0.4771, 0.3154, 0.0808], ["O", 0.9372, 0.1497, 0.597], ["Al", 0.2427, 0.2564, 0.6003], ["O", 0.0913, 0.008, 0.0236], ["O", 0.2645, 0.2238, 0.0396], ["O", 0.836, 0.5308, 0.9159], ["O", 0.2936, 0.7312, 0.4447], ["Y", 0.7458, 0.3475, 0.4716], ["O", 0.8975, 0.7912, 0.2641], ["O", 0.0956, 0.5289, 0.9016], ["Y", 0.46, 0.138, 0.0576], ["Y", 0.2335, 0.192, 0.8473], ["O", 0.3529, 0.487, 0.3192], ["O", 0.3781, 0.9629, 0.4342], ["O", 0.3762, 0.0078, 0.1791], ["O", 0.625, 0.4381, 0.3265]]}, "run_times": ["r²SCAN and HSE06 on the channel's crystal in our DFT code (8 atoms): 8 s on 16 vCPUs (Intel Xeon).", "melt, quench and vibrations of the glass with PET-MAD, 6 runs (102 atoms): 2,428 to 3,088 s each on 4 vCPUs (AMD EPYC).", "r²SCAN relaxation of the glass in our DFT code, 6 runs (102 atoms): 143 to 915 s each on 16 vCPUs (AMD EPYC, Intel Xeon).", "levels of the glass in our DFT code, once with HSE06 and twice with dielectric-dependent PBE0, 6 runs (102 atoms): 200 to 409 s each on 16 vCPUs (AMD EPYC, Intel Xeon).", "melt and quench of the insulator on the channel with PET-MAD, 10 runs (274 atoms): 835 to 1,970 s each on 16 vCPUs (AMD EPYC, Intel Xeon).", "r²SCAN relaxation of the stack in our DFT code, 10 runs (370 atoms): 200 to 392 s each on 16 vCPUs (AMD EPYC, Intel Xeon)."]}